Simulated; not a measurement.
{"material": "amorphous Sr₀.₈Ti₀.₂O₁.₂ on GaN", "family": "amorphous insulators on GaN and silicon carbide", "design": {"channel": "GaN", "host": "Sr", "guest": "Ti", "share": 0.2, "nitrogen": 0}, "what": "one periodic stack of amorphous Sr₀.₈Ti₀.₂O₁.₂ and GaN(0001), with two interfaces", "formula": "Ga120Sr40Ti10H18N120O69", "method": "Quenched from the melt with the learned potential PET-MAD, and partly relaxed in r²SCAN with the channel's inner planes held. The barriers use this stack's line-up, HSE06 edges for the channel, and dielectric-dependent PBE0 edges for the vibrating glass. The channel is two mirrored halves, whose backs are capped with hydrogen and face each other across a gap.", "check_against_measurements": {"summary": "Barriers for holes were compared with 18 photoemission values from three groups, mostly of simple oxides on GaN. A change of insulator within one group's values was 0.63 eV off, against 1.03 eV for predicting no change, but among the metal oxides alone it was hardly better than predicting no change. Barriers for electrons failed the same check (1.6 eV off, no better than no change), and oxynitrides, the interface's own dipole and the other properties are unchecked.", "properties": {"barrier for holes": {"bar": "missed, with an error in a change of 0.63 eV, where 0.5 was allowed and predicting no change gives 1.03", "least_change_taken_as_resolved": "0.65 eV"}}, "failed": {"barrier for electrons": "an error in a change of 1.63 eV, against a bar of 0.50 and 1.60 for predicting no change"}}, "known_limit": "Against 12 measured cases on GaN and SiC, ten of this method's conduction edges were within about 0.8 eV, as often high as low. MgO's was about 3 eV too low, and that of an oxide of Al and Ti 1.5 eV too high. So a change in the barrier for electrons between insulators was no better than predicting none.", "caveats": ["By our own rule, a cell is partly crystallised if its cations' strongest Bragg peak is over half a perfect crystal's. Glassy ones have 0.15 to 0.4 of it, and some lie between.", "The hybrid's gaps of these glasses can miss those of real films by about 2 eV either way. Silica's is 9.9 eV against a measured 8.9 (Afanas'ev and Stesmans, 2000), and MgO's barriers on GaN are 2.3 eV for holes and 0.1 for electrons, against a measured 1.2 and 2.8 (Supardan and colleagues, 2019)."], "quench_ps": 13.8, "partly_crystallised": false, "strongest_bragg_peak_of_the_cations": 0.264, "barriers_ev": {"electrons": 1.491, "holes": 0.386}, "r2scan_gap_at_one_k_point_ev": 1.741, "largest_force_left_ev_angstrom": 0.07, "structure_from_learned_potential": {"lattice_angstrom": [[9.567, 5.524, 0.0], [-9.567, 5.524, 0.0], [0.0, 0.0, 51.607]], "sites_fractional": [["Ga", 0.9954, 0.5001, 0.5459], ["Ga", 0.1558, 0.8245, 0.5463], ["Ga", 0.0019, 0.0056, 0.5471], ["Ga", 0.1824, 0.341, 0.5461], ["Ga", 0.3411, 0.6711, 0.5456], ["Ga", 0.3396, 0.1625, 0.5478], ["Ga", 0.5162, 0.5029, 0.5408], ["Ga", 0.6752, 0.8396, 0.5459], ["Ga", 0.5, 0.0021, 0.5352], ["Ga", 0.6632, 0.338, 0.5345], ["Ga", 0.8094, 0.6496, 0.5428], ["Ga", 0.8325, 0.1727, 0.5467], ["N", 0.1674, 0.664, 0.5327], ["N", 0.3272, 0.9936, 0.5316], ["N", 0.1739, 0.1668, 0.5333], ["N", 0.3461, 0.5078, 0.5314], ["N", 0.5075, 0.8383, 0.5314], ["N", 0.492, 0.3271, 0.5294], ["N", 0.6662, 0.6775, 0.5285], ["N", 0.837, 0.0088, 0.5327], ["N", 0.6673, 0.1709, 0.5298], ["N", 0.8342, 0.5003, 0.5292], ["N", 0.9874, 0.826, 0.5339], ["N", 0.0052, 0.3356, 0.5337], ["Ga", 0.167, 0.6665, 0.4946], ["Ga", 0.3293, 0.9993, 0.4932], ["Ga", 0.1672, 0.1668, 0.495], ["Ga", 0.3339, 0.5008, 0.4938], ["Ga", 0.501, 0.8303, 0.493], ["Ga", 0.4956, 0.3318, 0.4918], ["Ga", 0.6671, 0.6688, 0.4921], ["Ga", 0.8343, 0.001, 0.4947], ["Ga", 0.6693, 0.1669, 0.4914], ["Ga", 0.837, 0.503, 0.4918], ["Ga", 0.9981, 0.8332, 0.4949], ["Ga", 0.0014, 0.3338, 0.4951], ["N", 0.0, 0.5, 0.481], ["N", 0.1667, 0.8333, 0.481], ["N", 0.0, 0.0, 0.481], ["N", 0.1667, 0.3333, 0.481], ["N", 0.3333, 0.6667, 0.481], ["N", 0.3333, 0.1667, 0.481], ["N", 0.5, 0.5, 0.481], ["N", 0.6667, 0.8333, 0.481], ["N", 0.5, 0.0, 0.481], ["N", 0.6667, 0.3333, 0.481], ["N", 0.8333, 0.6667, 0.481], ["N", 0.8333, 0.1667, 0.481], ["Ga", 0.0, 0.5, 0.443], ["Ga", 0.1667, 0.8333, 0.443], ["Ga", 0.0, 0.0, 0.443], ["Ga", 0.1667, 0.3333, 0.443], ["Ga", 0.3333, 0.6667, 0.443], ["Ga", 0.3333, 0.1667, 0.443], ["Ga", 0.5, 0.5, 0.443], ["Ga", 0.6667, 0.8333, 0.443], ["Ga", 0.5, 0.0, 0.443], ["Ga", 0.6667, 0.3333, 0.443], ["Ga", 0.8333, 0.6667, 0.443], ["Ga", 0.8333, 0.1667, 0.443], ["N", 0.1667, 0.6667, 0.4306], ["N", 0.3333, 1.0, 0.4306], ["N", 0.1667, 0.1667, 0.4306], ["N", 0.3333, 0.5, 0.4306], ["N", 0.5, 0.8333, 0.4306], ["N", 0.5, 0.3333, 0.4306], ["N", 0.6667, 0.6667, 0.4306], ["N", 0.8333, 1.0, 0.4306], ["N", 0.6667, 0.1667, 0.4306], ["N", 0.8333, 0.5, 0.4306], ["N", 0.0, 0.8333, 0.4306], ["N", 1.0, 0.3333, 0.4306], ["Ga", 0.1667, 0.6667, 0.3927], ["Ga", 0.3333, 1.0, 0.3927], ["Ga", 0.1667, 0.1667, 0.3927], ["Ga", 0.3333, 0.5, 0.3927], ["Ga", 0.5, 0.8333, 0.3927], ["Ga", 0.5, 0.3333, 0.3927], ["Ga", 0.6667, 0.6667, 0.3927], ["Ga", 0.8333, 1.0, 0.3927], ["Ga", 0.6667, 0.1667, 0.3927], ["Ga", 0.8333, 0.5, 0.3927], ["Ga", 0.0, 0.8333, 0.3927], ["Ga", 1.0, 0.3333, 0.3927], ["N", 0.0, 0.5, 0.3803], ["N", 0.1667, 0.8333, 0.3803], ["N", 0.0, 0.0, 0.3803], ["N", 0.1667, 0.3333, 0.3803], ["N", 0.3333, 0.6667, 0.3803], ["N", 0.3333, 0.1667, 0.3803], ["N", 0.5, 0.5, 0.3803], ["N", 0.6667, 0.8333, 0.3803], ["N", 0.5, 0.0, 0.3803], ["N", 0.6667, 0.3333, 0.3803], ["N", 0.8333, 0.6667, 0.3803], ["N", 0.8333, 0.1667, 0.3803], ["Ga", 0.0, 0.5, 0.3424], ["Ga", 0.1667, 0.8333, 0.3424], ["Ga", 0.0, 0.0, 0.3424], ["Ga", 0.1667, 0.3333, 0.3424], ["Ga", 0.3333, 0.6667, 0.3424], ["Ga", 0.3333, 0.1667, 0.3424], ["Ga", 0.5, 0.5, 0.3424], ["Ga", 0.6667, 0.8333, 0.3424], ["Ga", 0.5, 0.0, 0.3424], ["Ga", 0.6667, 0.3333, 0.3424], ["Ga", 0.8333, 0.6667, 0.3424], ["Ga", 0.8333, 0.1667, 0.3424], ["N", 0.1667, 0.6667, 0.33], ["N", 0.3333, 1.0, 0.33], ["N", 0.1667, 0.1667, 0.33], ["N", 0.3333, 0.5, 0.33], ["N", 0.5, 0.8333, 0.33], ["N", 0.5, 0.3333, 0.33], ["N", 0.6667, 0.6667, 0.33], ["N", 0.8333, 1.0, 0.33], ["N", 0.6667, 0.1667, 0.33], ["N", 0.8333, 0.5, 0.33], ["N", 0.0, 0.8333, 0.33], ["N", 1.0, 0.3333, 0.33], ["H", 0.3333, 1.0, 0.3102], ["H", 0.1667, 0.1667, 0.3102], ["H", 0.3333, 0.5, 0.3102], ["H", 0.5, 0.8333, 0.3102], ["H", 0.6667, 0.6667, 0.3102], ["H", 0.6667, 0.1667, 0.3102], ["H", 0.8333, 0.5, 0.3102], ["H", 0.0, 0.8333, 0.3102], ["H", 1.0, 0.3333, 0.3102], ["Ga", 0.0146, 0.5001, 0.9972], ["Ga", 0.1679, 0.8359, 0.9979], ["Ga", 0.9981, 0.9955, 0.0002], ["Ga", 0.1648, 0.3312, 0.0107], ["Ga", 0.3494, 0.6705, 0.0032], ["Ga", 0.338, 0.1914, 1.0], ["Ga", 0.48, 0.4869, 0.0022], ["Ga", 0.6397, 0.8081, 0.0024], ["Ga", 0.4999, 0.0046, 0.9984], ["Ga", 0.6736, 0.3378, 0.9965], ["Ga", 0.8267, 0.6671, 0.9985], ["Ga", 0.8271, 0.156, 0.9966], ["N", 0.177, 0.6725, 0.0109], ["N", 0.331, 0.0111, 0.0097], ["N", 0.1613, 0.1615, 0.0142], ["N", 0.3268, 0.4989, 0.0164], ["N", 0.4994, 0.8445, 0.0153], ["N", 0.5112, 0.3367, 0.0138], ["N", 0.657, 0.6531, 0.0136], ["N", 0.8222, 0.9842, 0.0102], ["N", 0.6701, 0.1697, 0.0106], ["N", 0.8443, 0.5045, 0.0096], ["N", 0.9991, 0.8301, 0.0117], ["N", 0.9934, 0.3258, 0.0124], ["Ga", 0.1673, 0.6677, 0.0496], ["Ga", 0.3334, 0.0012, 0.0489], ["Ga", 0.1664, 0.1628, 0.052], ["Ga", 0.3353, 0.5022, 0.0534], ["Ga", 0.5006, 0.836, 0.0519], ["Ga", 0.5027, 0.3334, 0.0507], ["Ga", 0.6667, 0.6651, 0.0509], ["Ga", 0.8317, 0.9985, 0.0494], ["Ga", 0.6668, 0.1675, 0.0489], ["Ga", 0.834, 0.5003, 0.0485], ["Ga", 0.9998, 0.832, 0.0498], ["Ga", 0.995, 0.3326, 0.0509], ["N", 0.0, 0.5, 0.0627], ["N", 0.1667, 0.8333, 0.0627], ["N", 0.0, 0.0, 0.0627], ["N", 0.1667, 0.3333, 0.0627], ["N", 0.3333, 0.6667, 0.0627], ["N", 0.3333, 0.1667, 0.0627], ["N", 0.5, 0.5, 0.0627], ["N", 0.6667, 0.8333, 0.0627], ["N", 0.5, 0.0, 0.0627], ["N", 0.6667, 0.3333, 0.0627], ["N", 0.8333, 0.6667, 0.0627], ["N", 0.8333, 0.1667, 0.0627], ["Ga", 0.0, 0.5, 0.1007], ["Ga", 0.1667, 0.8333, 0.1007], ["Ga", 0.0, 0.0, 0.1007], ["Ga", 0.1667, 0.3333, 0.1007], ["Ga", 0.3333, 0.6667, 0.1007], ["Ga", 0.3333, 0.1667, 0.1007], ["Ga", 0.5, 0.5, 0.1007], ["Ga", 0.6667, 0.8333, 0.1007], ["Ga", 0.5, 0.0, 0.1007], ["Ga", 0.6667, 0.3333, 0.1007], ["Ga", 0.8333, 0.6667, 0.1007], ["Ga", 0.8333, 0.1667, 0.1007], ["N", 0.1667, 0.6667, 0.1131], ["N", 0.3333, 1.0, 0.1131], ["N", 0.1667, 0.1667, 0.1131], ["N", 0.3333, 0.5, 0.1131], ["N", 0.5, 0.8333, 0.1131], ["N", 0.5, 0.3333, 0.1131], ["N", 0.6667, 0.6667, 0.1131], ["N", 0.8333, 1.0, 0.1131], ["N", 0.6667, 0.1667, 0.1131], ["N", 0.8333, 0.5, 0.1131], ["N", 0.0, 0.8333, 0.1131], ["N", 1.0, 0.3333, 0.1131], ["Ga", 0.1667, 0.6667, 0.151], ["Ga", 0.3333, 1.0, 0.151], ["Ga", 0.1667, 0.1667, 0.151], ["Ga", 0.3333, 0.5, 0.151], ["Ga", 0.5, 0.8333, 0.151], ["Ga", 0.5, 0.3333, 0.151], ["Ga", 0.6667, 0.6667, 0.151], ["Ga", 0.8333, 1.0, 0.151], ["Ga", 0.6667, 0.1667, 0.151], ["Ga", 0.8333, 0.5, 0.151], ["Ga", 0.0, 0.8333, 0.151], ["Ga", 1.0, 0.3333, 0.151], ["N", 0.0, 0.5, 0.1634], ["N", 0.1667, 0.8333, 0.1634], ["N", 0.0, 0.0, 0.1634], ["N", 0.1667, 0.3333, 0.1634], ["N", 0.3333, 0.6667, 0.1634], ["N", 0.3333, 0.1667, 0.1634], ["N", 0.5, 0.5, 0.1634], ["N", 0.6667, 0.8333, 0.1634], ["N", 0.5, 0.0, 0.1634], ["N", 0.6667, 0.3333, 0.1634], ["N", 0.8333, 0.6667, 0.1634], ["N", 0.8333, 0.1667, 0.1634], ["Ga", 0.0, 0.5, 0.2013], ["Ga", 0.1667, 0.8333, 0.2013], ["Ga", 0.0, 0.0, 0.2013], ["Ga", 0.1667, 0.3333, 0.2013], ["Ga", 0.3333, 0.6667, 0.2013], ["Ga", 0.3333, 0.1667, 0.2013], ["Ga", 0.5, 0.5, 0.2013], ["Ga", 0.6667, 0.8333, 0.2013], ["Ga", 0.5, 0.0, 0.2013], ["Ga", 0.6667, 0.3333, 0.2013], ["Ga", 0.8333, 0.6667, 0.2013], ["Ga", 0.8333, 0.1667, 0.2013], ["N", 0.1667, 0.6667, 0.2137], ["N", 0.3333, 1.0, 0.2137], ["N", 0.1667, 0.1667, 0.2137], ["N", 0.3333, 0.5, 0.2137], ["N", 0.5, 0.8333, 0.2137], ["N", 0.5, 0.3333, 0.2137], ["N", 0.6667, 0.6667, 0.2137], ["N", 0.8333, 1.0, 0.2137], ["N", 0.6667, 0.1667, 0.2137], ["N", 0.8333, 0.5, 0.2137], ["N", 0.0, 0.8333, 0.2137], ["N", 1.0, 0.3333, 0.2137], ["H", 0.3333, 1.0, 0.2335], ["H", 0.1667, 0.1667, 0.2335], ["H", 0.3333, 0.5, 0.2335], ["H", 0.5, 0.8333, 0.2335], ["H", 0.6667, 0.6667, 0.2335], ["H", 0.6667, 0.1667, 0.2335], ["H", 0.8333, 0.5, 0.2335], ["H", 0.0, 0.8333, 0.2335], ["H", 1.0, 0.3333, 0.2335], ["O", 0.7743, 0.1707, 0.58], ["O", 0.7164, 0.6411, 0.6289], ["Ti", 0.9615, 0.3344, 0.8187], ["Sr", 0.7384, 0.1112, 0.7766], ["O", 0.6257, 0.1304, 0.8904], ["Sr", 0.095, 0.4809, 0.8778], ["O", 0.066, 0.4946, 0.9635], ["O", 0.5824, 0.125, 0.8079], ["Sr", 0.7844, 0.8975, 0.9435], ["O", 0.1701, 0.7196, 0.8594], ["O", 0.0784, 0.2819, 0.909], ["O", 0.9415, 0.9044, 0.7802], ["Sr", 0.9261, 0.5873, 0.9414], ["O", 0.4905, 0.9736, 0.964], ["Sr", 0.1577, 0.5327, 0.6019], ["Ti", 0.4803, 0.7122, 0.7789], ["Sr", 0.7369, 0.7696, 0.8139], ["O", 0.338, 0.506, 0.8682], ["Sr", 0.2932, 0.2964, 0.8937], ["O", 0.8812, 0.3643, 0.8473], ["Sr", 0.716, 0.3455, 0.5954], ["O", 0.4871, 0.3622, 0.6382], ["O", 0.1487, 0.4523, 0.8197], ["O", 0.6581, 0.5238, 0.5684], ["O", 0.8144, 0.621, 0.7948], ["O", 0.3553, 0.3404, 0.9753], ["O", 0.8996, 0.4658, 0.9034], ["Sr", 0.5238, 0.6046, 0.5986], ["O", 0.3032, 0.2104, 0.7957], ["O", 0.7953, 0.6895, 0.9642], ["O", 0.7755, 0.0045, 0.903], ["O", 0.0808, 0.3394, 0.7483], ["Ti", 0.382, 0.8135, 0.6547], ["Ti", 0.951, 0.7487, 0.7745], ["Sr", 0.8213, 0.8774, 0.7354], ["Sr", 0.3903, 0.701, 0.7115], ["Sr", 0.5683, 0.5036, 0.9471], ["O", 0.899, 0.1436, 0.8186], ["O", 0.889, 0.1147, 0.6694], ["O", 0.9658, 0.9198, 0.6937], ["Sr", 0.7112, 0.7831, 0.669], ["O", 0.0445, 0.0288, 0.9647], ["Sr", 0.6889, 0.097, 0.8451], ["O", 0.6705, 0.5494, 0.6811], ["O", 0.6601, 0.8541, 0.7741], ["Ti", 0.4839, 0.1693, 0.7319], ["Sr", 0.1336, 0.8453, 0.7124], ["Sr", 0.1442, 0.5669, 0.7755], ["O", 0.149, 0.8241, 0.9611], ["Sr", 0.6459, 0.3705, 0.7984], ["Sr", 0.9419, 0.7898, 0.6024], ["Sr", 0.2624, 0.9427, 0.8781], ["Ti", 0.0138, 0.0471, 0.6672], ["O", 0.3325, 0.8641, 0.6855], ["Sr", 0.6913, 0.3762, 0.8769], ["Sr", 0.963, 0.6587, 0.8354], ["O", 0.911, 0.7102, 0.7396], ["O", 0.2952, 0.0663, 0.7374], ["Sr", 0.1078, 0.2873, 0.9531], ["Sr", 0.7501, 0.4707, 0.7171], ["O", 0.487, 0.6213, 0.808], ["Sr", 0.321, 0.419, 0.6633], ["Sr", 0.3556, 0.9976, 0.7848], ["O", 0.2436, 0.7411, 0.6319], ["Sr", 0.9696, 0.3606, 0.6603], ["Sr", 0.842, 0.2362, 0.9188], ["Sr", 0.3458, 0.6914, 0.8372], ["O", 0.2418, 0.3823, 0.5795], ["O", 0.1797, 0.4499, 0.6946], ["O", 0.37, 0.778, 0.7905], ["Ti", 0.1145, 0.9484, 0.9418], ["O", 0.1088, 0.7736, 0.7904], ["O", 0.9502, 0.9462, 0.6377], ["O", 0.5511, 0.3355, 0.7495], ["O", 0.5424, 0.4242, 0.9054], ["Ti", 0.5793, 0.9157, 0.896], ["O", 0.1262, 0.6128, 0.7298], ["Sr", 0.9709, 0.0018, 0.8814], ["O", 0.644, 0.8604, 0.7081], ["O", 0.6633, 0.3502, 0.9612], ["Ti", 0.0618, 0.4292, 0.7206], ["O", 0.3727, 0.702, 0.5804], ["O", 0.151, 0.8302, 0.5811], ["O", 0.1437, 0.3627, 0.6333], ["O", 0.2052, 0.1537, 0.6651], ["O", 0.5576, 0.7646, 0.9172], ["O", 0.6195, 0.477, 0.8421], ["O", 0.9789, 0.8569, 0.9188], ["O", 0.9166, 0.8452, 0.8461], ["Sr", 0.5003, 0.137, 0.9326], ["Ti", 0.6678, 0.4858, 0.6482], ["Sr", 0.3761, 0.917, 0.5966], ["Sr", 0.4143, 0.132, 0.6614], ["O", 0.9483, 0.5004, 0.5798], ["O", 0.8895, 0.3755, 0.7911], ["O", 0.0089, 0.0242, 0.5824], ["O", 0.4849, 0.6758, 0.9769], ["O", 0.8559, 0.1452, 0.9622], ["Sr", 0.3676, 0.3883, 0.8293], ["Sr", 0.2134, 0.2031, 0.607], ["Sr", 0.3612, 0.7547, 0.9435], ["O", 0.5621, 0.0739, 0.745], ["O", 0.7768, 0.4064, 0.6416], ["O", 0.5533, 0.2176, 0.6991], ["O", 0.6951, 0.8208, 0.5807], ["O", 0.4515, 0.6939, 0.6615], ["O", 0.2594, 0.0784, 0.9232], ["Sr", 0.6875, 0.0876, 0.6968], ["O", 0.3845, 0.5836, 0.7538], ["O", 0.41, 0.9009, 0.9079], ["Sr", 0.8223, 0.0264, 0.6066], ["O", 0.8823, 0.3483, 0.7073], ["Sr", 0.2969, 0.3122, 0.7553], ["Sr", 0.0788, 0.0593, 0.8169], ["Sr", 0.5776, 0.6242, 0.8778], ["O", 0.5667, 0.8545, 0.8627], ["O", 0.505, 0.9852, 0.6404], ["O", 0.3979, 0.1632, 0.5811], ["O", 0.2056, 0.1254, 0.8603]]}, "structure_after_r2scan": {"lattice_angstrom": [[9.567, 5.524, 0.0], [-9.567, 5.524, 0.0], [0.0, 0.0, 51.607]], "sites_fractional": [["Ga", 0.9951, 0.4978, 0.5455], ["Ga", 0.156, 0.824, 0.5457], ["Ga", 0.0002, 0.0034, 0.5472], ["Ga", 0.1836, 0.3388, 0.5459], ["Ga", 0.3403, 0.6712, 0.5451], ["Ga", 0.3389, 0.1598, 0.5469], ["Ga", 0.5079, 0.4969, 0.5397], ["Ga", 0.6736, 0.8355, 0.5462], ["Ga", 0.5031, 0.0069, 0.5363], ["Ga", 0.6626, 0.3514, 0.5393], ["Ga", 0.8134, 0.6493, 0.5414], ["Ga", 0.8305, 0.1702, 0.5468], ["N", 0.1669, 0.6629, 0.5324], ["N", 0.3271, 0.9912, 0.5312], ["N", 0.172, 0.1642, 0.5332], ["N", 0.3428, 0.5074, 0.5308], ["N", 0.5085, 0.8404, 0.5318], ["N", 0.488, 0.3243, 0.5287], ["N", 0.6635, 0.6717, 0.529], ["N", 0.8345, 0.0055, 0.5328], ["N", 0.6679, 0.1796, 0.5312], ["N", 0.8379, 0.5009, 0.5285], ["N", 0.9881, 0.8267, 0.5334], ["N", 0.0057, 0.3326, 0.5339], ["Ga", 0.1664, 0.666, 0.4946], ["Ga", 0.3299, 0.999, 0.4932], ["Ga", 0.1674, 0.1664, 0.4951], ["Ga", 0.3334, 0.5006, 0.4934], ["Ga", 0.5012, 0.8315, 0.4934], ["Ga", 0.497, 0.3312, 0.4918], ["Ga", 0.6667, 0.6684, 0.4922], ["Ga", 0.8341, 0.0008, 0.4949], ["Ga", 0.6697, 0.1699, 0.4928], ["Ga", 0.8358, 0.5012, 0.4918], ["Ga", 0.9983, 0.8333, 0.4947], ["Ga", 0.0015, 0.3333, 0.4952], ["N", 0.0, 0.5, 0.481], ["N", 0.1667, 0.8333, 0.481], ["N", 0.0, 0.0, 0.481], ["N", 0.1667, 0.3333, 0.481], ["N", 0.3333, 0.6667, 0.481], ["N", 0.3333, 0.1667, 0.481], ["N", 0.5, 0.5, 0.481], ["N", 0.6667, 0.8333, 0.481], ["N", 0.5, 0.0, 0.481], ["N", 0.6667, 0.3333, 0.481], ["N", 0.8333, 0.6667, 0.481], ["N", 0.8333, 0.1667, 0.481], ["Ga", 0.0, 0.5, 0.443], ["Ga", 0.1667, 0.8333, 0.443], ["Ga", 0.0, 0.0, 0.443], ["Ga", 0.1667, 0.3333, 0.443], ["Ga", 0.3333, 0.6667, 0.443], ["Ga", 0.3333, 0.1667, 0.443], ["Ga", 0.5, 0.5, 0.443], ["Ga", 0.6667, 0.8333, 0.443], ["Ga", 0.5, 0.0, 0.443], ["Ga", 0.6667, 0.3333, 0.443], ["Ga", 0.8333, 0.6667, 0.443], ["Ga", 0.8333, 0.1667, 0.443], ["N", 0.1667, 0.6667, 0.4306], ["N", 0.3333, 1.0, 0.4306], ["N", 0.1667, 0.1667, 0.4306], ["N", 0.3333, 0.5, 0.4306], ["N", 0.5, 0.8333, 0.4306], ["N", 0.5, 0.3333, 0.4306], ["N", 0.6667, 0.6667, 0.4306], ["N", 0.8333, 1.0, 0.4306], ["N", 0.6667, 0.1667, 0.4306], ["N", 0.8333, 0.5, 0.4306], ["N", 0.0, 0.8333, 0.4306], ["N", 1.0, 0.3333, 0.4306], ["Ga", 0.1667, 0.6667, 0.3927], ["Ga", 0.3333, 1.0, 0.3927], ["Ga", 0.1667, 0.1667, 0.3927], ["Ga", 0.3333, 0.5, 0.3927], ["Ga", 0.5, 0.8333, 0.3927], ["Ga", 0.5, 0.3333, 0.3927], ["Ga", 0.6667, 0.6667, 0.3927], ["Ga", 0.8333, 1.0, 0.3927], ["Ga", 0.6667, 0.1667, 0.3927], ["Ga", 0.8333, 0.5, 0.3927], ["Ga", 0.0, 0.8333, 0.3927], ["Ga", 1.0, 0.3333, 0.3927], ["N", 0.0, 0.5, 0.3803], ["N", 0.1667, 0.8333, 0.3803], ["N", 0.0, 0.0, 0.3803], ["N", 0.1667, 0.3333, 0.3803], ["N", 0.3333, 0.6667, 0.3803], ["N", 0.3333, 0.1667, 0.3803], ["N", 0.5, 0.5, 0.3803], ["N", 0.6667, 0.8333, 0.3803], ["N", 0.5, 0.0, 0.3803], ["N", 0.6667, 0.3333, 0.3803], ["N", 0.8333, 0.6667, 0.3803], ["N", 0.8333, 0.1667, 0.3803], ["Ga", 0.0, 0.5, 0.3424], ["Ga", 0.1667, 0.8333, 0.3424], ["Ga", 0.0, 0.0, 0.3424], ["Ga", 0.1667, 0.3333, 0.3424], ["Ga", 0.3333, 0.6667, 0.3424], ["Ga", 0.3333, 0.1667, 0.3424], ["Ga", 0.5, 0.5, 0.3424], ["Ga", 0.6667, 0.8333, 0.3424], ["Ga", 0.5, 0.0, 0.3424], ["Ga", 0.6667, 0.3333, 0.3424], ["Ga", 0.8333, 0.6667, 0.3424], ["Ga", 0.8333, 0.1667, 0.3424], ["N", 0.1667, 0.6667, 0.33], ["N", 0.3333, 1.0, 0.33], ["N", 0.1667, 0.1667, 0.33], ["N", 0.3333, 0.5, 0.33], ["N", 0.5, 0.8333, 0.33], ["N", 0.5, 0.3333, 0.33], ["N", 0.6667, 0.6667, 0.33], ["N", 0.8333, 1.0, 0.33], ["N", 0.6667, 0.1667, 0.33], ["N", 0.8333, 0.5, 0.33], ["N", 0.0, 0.8333, 0.33], ["N", 1.0, 0.3333, 0.33], ["H", 0.3333, 1.0, 0.3102], ["H", 0.1667, 0.1667, 0.3102], ["H", 0.3333, 0.5, 0.3102], ["H", 0.5, 0.8333, 0.3102], ["H", 0.6667, 0.6667, 0.3102], ["H", 0.6667, 0.1667, 0.3102], ["H", 0.8333, 0.5, 0.3102], ["H", 0.0, 0.8333, 0.3102], ["H", 1.0, 0.3333, 0.3102], ["Ga", 0.0163, 0.4998, 0.9961], ["Ga", 0.1678, 0.837, 0.9981], ["Ga", 0.994, 0.9933, 1.0], ["Ga", 0.1812, 0.3333, 0.0051], ["Ga", 0.3501, 0.6721, 0.0034], ["Ga", 0.3332, 0.1866, 0.0011], ["Ga", 0.484, 0.4981, 0.0032], ["Ga", 0.6415, 0.8105, 0.0034], ["Ga", 0.502, 0.0031, 0.998], ["Ga", 0.6687, 0.3349, 0.9963], ["Ga", 0.8266, 0.6652, 0.9976], ["Ga", 0.8293, 0.1599, 0.9967], ["N", 0.1766, 0.673, 0.0105], ["N", 0.3334, 0.0106, 0.0098], ["N", 0.1574, 0.1561, 0.0145], ["N", 0.3288, 0.5035, 0.0171], ["N", 0.4995, 0.8443, 0.0157], ["N", 0.5064, 0.3395, 0.013], ["N", 0.6623, 0.6571, 0.0141], ["N", 0.8215, 0.9864, 0.0105], ["N", 0.6698, 0.17, 0.0108], ["N", 0.8428, 0.5016, 0.009], ["N", 0.9977, 0.8289, 0.0114], ["N", 0.0042, 0.3276, 0.0106], ["Ga", 0.1672, 0.6673, 0.0494], ["Ga", 0.3337, 0.0012, 0.049], ["Ga", 0.1654, 0.1642, 0.0517], ["Ga", 0.3333, 0.5008, 0.0534], ["Ga", 0.5002, 0.8357, 0.0521], ["Ga", 0.5023, 0.3338, 0.0505], ["Ga", 0.6675, 0.6654, 0.0512], ["Ga", 0.8319, 0.9991, 0.0494], ["Ga", 0.667, 0.1674, 0.0489], ["Ga", 0.8346, 0.5001, 0.0482], ["Ga", 0.9995, 0.8321, 0.0495], ["Ga", 0.9989, 0.3326, 0.0494], ["N", 0.0, 0.5, 0.0627], ["N", 0.1667, 0.8333, 0.0627], ["N", 0.0, 0.0, 0.0627], ["N", 0.1667, 0.3333, 0.0627], ["N", 0.3333, 0.6667, 0.0627], ["N", 0.3333, 0.1667, 0.0627], ["N", 0.5, 0.5, 0.0627], ["N", 0.6667, 0.8333, 0.0627], ["N", 0.5, 0.0, 0.0627], ["N", 0.6667, 0.3333, 0.0627], ["N", 0.8333, 0.6667, 0.0627], ["N", 0.8333, 0.1667, 0.0627], ["Ga", 0.0, 0.5, 0.1007], ["Ga", 0.1667, 0.8333, 0.1007], ["Ga", 0.0, 0.0, 0.1007], ["Ga", 0.1667, 0.3333, 0.1007], ["Ga", 0.3333, 0.6667, 0.1007], ["Ga", 0.3333, 0.1667, 0.1007], ["Ga", 0.5, 0.5, 0.1007], ["Ga", 0.6667, 0.8333, 0.1007], ["Ga", 0.5, 0.0, 0.1007], ["Ga", 0.6667, 0.3333, 0.1007], ["Ga", 0.8333, 0.6667, 0.1007], ["Ga", 0.8333, 0.1667, 0.1007], ["N", 0.1667, 0.6667, 0.1131], ["N", 0.3333, 1.0, 0.1131], ["N", 0.1667, 0.1667, 0.1131], ["N", 0.3333, 0.5, 0.1131], ["N", 0.5, 0.8333, 0.1131], ["N", 0.5, 0.3333, 0.1131], ["N", 0.6667, 0.6667, 0.1131], ["N", 0.8333, 1.0, 0.1131], ["N", 0.6667, 0.1667, 0.1131], ["N", 0.8333, 0.5, 0.1131], ["N", 0.0, 0.8333, 0.1131], ["N", 1.0, 0.3333, 0.1131], ["Ga", 0.1667, 0.6667, 0.151], ["Ga", 0.3333, 1.0, 0.151], ["Ga", 0.1667, 0.1667, 0.151], ["Ga", 0.3333, 0.5, 0.151], ["Ga", 0.5, 0.8333, 0.151], ["Ga", 0.5, 0.3333, 0.151], ["Ga", 0.6667, 0.6667, 0.151], ["Ga", 0.8333, 1.0, 0.151], ["Ga", 0.6667, 0.1667, 0.151], ["Ga", 0.8333, 0.5, 0.151], ["Ga", 0.0, 0.8333, 0.151], ["Ga", 1.0, 0.3333, 0.151], ["N", 0.0, 0.5, 0.1634], ["N", 0.1667, 0.8333, 0.1634], ["N", 0.0, 0.0, 0.1634], ["N", 0.1667, 0.3333, 0.1634], ["N", 0.3333, 0.6667, 0.1634], ["N", 0.3333, 0.1667, 0.1634], ["N", 0.5, 0.5, 0.1634], ["N", 0.6667, 0.8333, 0.1634], ["N", 0.5, 0.0, 0.1634], ["N", 0.6667, 0.3333, 0.1634], ["N", 0.8333, 0.6667, 0.1634], ["N", 0.8333, 0.1667, 0.1634], ["Ga", 0.0, 0.5, 0.2013], ["Ga", 0.1667, 0.8333, 0.2013], ["Ga", 0.0, 0.0, 0.2013], ["Ga", 0.1667, 0.3333, 0.2013], ["Ga", 0.3333, 0.6667, 0.2013], ["Ga", 0.3333, 0.1667, 0.2013], ["Ga", 0.5, 0.5, 0.2013], ["Ga", 0.6667, 0.8333, 0.2013], ["Ga", 0.5, 0.0, 0.2013], ["Ga", 0.6667, 0.3333, 0.2013], ["Ga", 0.8333, 0.6667, 0.2013], ["Ga", 0.8333, 0.1667, 0.2013], ["N", 0.1667, 0.6667, 0.2137], ["N", 0.3333, 1.0, 0.2137], ["N", 0.1667, 0.1667, 0.2137], ["N", 0.3333, 0.5, 0.2137], ["N", 0.5, 0.8333, 0.2137], ["N", 0.5, 0.3333, 0.2137], ["N", 0.6667, 0.6667, 0.2137], ["N", 0.8333, 1.0, 0.2137], ["N", 0.6667, 0.1667, 0.2137], ["N", 0.8333, 0.5, 0.2137], ["N", 0.0, 0.8333, 0.2137], ["N", 1.0, 0.3333, 0.2137], ["H", 0.3333, 1.0, 0.2335], ["H", 0.1667, 0.1667, 0.2335], ["H", 0.3333, 0.5, 0.2335], ["H", 0.5, 0.8333, 0.2335], ["H", 0.6667, 0.6667, 0.2335], ["H", 0.6667, 0.1667, 0.2335], ["H", 0.8333, 0.5, 0.2335], ["H", 0.0, 0.8333, 0.2335], ["H", 1.0, 0.3333, 0.2335], ["O", 0.7712, 0.1543, 0.5803], ["O", 0.7075, 0.6048, 0.6274], ["Ti", 0.9416, 0.3173, 0.8187], ["Sr", 0.7232, 0.0871, 0.777], ["O", 0.6071, 0.1196, 0.891], ["Sr", 0.0781, 0.4638, 0.8761], ["O", 0.0693, 0.5035, 0.962], ["O", 0.5641, 0.1067, 0.8066], ["Sr", 0.7448, 0.8899, 0.9457], ["O", 0.1482, 0.6995, 0.8586], ["O", 0.0549, 0.2621, 0.9063], ["O", 0.9327, 0.8875, 0.7802], ["Sr", 0.9317, 0.599, 0.9385], ["O", 0.4933, 0.9622, 0.964], ["Sr", 0.1566, 0.52, 0.6017], ["Ti", 0.4696, 0.6949, 0.7784], ["Sr", 0.7222, 0.747, 0.814], ["O", 0.3209, 0.4926, 0.8673], ["Sr", 0.2791, 0.2865, 0.8932], ["O", 0.8575, 0.3519, 0.8463], ["Sr", 0.7174, 0.3288, 0.5968], ["O", 0.4799, 0.3316, 0.6386], ["O", 0.1282, 0.4365, 0.8201], ["O", 0.6624, 0.4966, 0.566], ["O", 0.7993, 0.6019, 0.7941], ["O", 0.3196, 0.3387, 0.9773], ["O", 0.887, 0.4575, 0.9028], ["Sr", 0.5156, 0.5892, 0.599], ["O", 0.2917, 0.1963, 0.7959], ["O", 0.7889, 0.6789, 0.9632], ["O", 0.7505, 0.9884, 0.9046], ["O", 0.0785, 0.3231, 0.7483], ["Ti", 0.3769, 0.7915, 0.6535], ["Ti", 0.9404, 0.7308, 0.7746], ["Sr", 0.8095, 0.854, 0.7348], ["Sr", 0.3852, 0.6794, 0.7111], ["Sr", 0.5539, 0.4915, 0.9474], ["O", 0.8802, 0.1271, 0.8203], ["O", 0.8853, 0.0953, 0.6676], ["O", 0.9616, 0.9013, 0.6938], ["Sr", 0.7036, 0.7558, 0.6679], ["O", 0.0156, 0.015, 0.9638], ["Sr", 0.6644, 0.0849, 0.845], ["O", 0.6653, 0.5256, 0.6807], ["O", 0.6499, 0.8337, 0.7735], ["Ti", 0.4816, 0.1481, 0.7316], ["Sr", 0.1272, 0.8207, 0.7126], ["Sr", 0.131, 0.5477, 0.7752], ["O", 0.153, 0.8343, 0.9615], ["Sr", 0.6339, 0.3517, 0.7971], ["Sr", 0.9336, 0.7715, 0.602], ["Sr", 0.2106, 0.9078, 0.8803], ["Ti", 0.0032, 0.0206, 0.6664], ["O", 0.3267, 0.8388, 0.6845], ["Sr", 0.6757, 0.3705, 0.8772], ["Sr", 0.9388, 0.6372, 0.8355], ["O", 0.9053, 0.6908, 0.7396], ["O", 0.294, 0.0366, 0.7379], ["Sr", 0.0893, 0.2746, 0.9505], ["Sr", 0.7471, 0.4495, 0.7172], ["O", 0.4708, 0.6077, 0.8083], ["Sr", 0.3152, 0.3953, 0.6623], ["Sr", 0.3338, 0.9785, 0.7852], ["O", 0.2362, 0.7253, 0.631], ["Sr", 0.9671, 0.341, 0.6601], ["Sr", 0.8227, 0.2271, 0.918], ["Sr", 0.3283, 0.6809, 0.8361], ["O", 0.2591, 0.3795, 0.5786], ["O", 0.1802, 0.4289, 0.6944], ["O", 0.3579, 0.7624, 0.7883], ["Ti", 0.1085, 0.9515, 0.9424], ["O", 0.0945, 0.7503, 0.791], ["O", 0.9263, 0.9094, 0.6382], ["O", 0.5452, 0.3136, 0.7493], ["O", 0.5304, 0.4251, 0.9052], ["Ti", 0.5535, 0.9055, 0.8966], ["O", 0.123, 0.5934, 0.7288], ["Sr", 0.9485, 0.996, 0.8809], ["O", 0.6365, 0.8363, 0.706], ["O", 0.6359, 0.332, 0.9616], ["Ti", 0.0602, 0.4097, 0.7201], ["O", 0.3703, 0.6946, 0.5799], ["O", 0.1463, 0.8229, 0.5805], ["O", 0.1412, 0.3475, 0.632], ["O", 0.1929, 0.1267, 0.661], ["O", 0.5296, 0.7513, 0.9172], ["O", 0.6115, 0.4765, 0.8423], ["O", 0.0062, 0.8547, 0.9151], ["O", 0.9043, 0.8342, 0.8464], ["Sr", 0.4836, 0.1216, 0.9331], ["Ti", 0.6602, 0.4562, 0.6485], ["Sr", 0.3703, 0.9051, 0.5966], ["Sr", 0.4015, 0.1027, 0.6614], ["O", 0.947, 0.4867, 0.5796], ["O", 0.8725, 0.3523, 0.7901], ["O", 0.006, 0.0163, 0.5825], ["O", 0.4901, 0.6763, 0.9773], ["O", 0.843, 0.1461, 0.9618], ["Sr", 0.3585, 0.378, 0.8291], ["Sr", 0.2154, 0.1911, 0.6066], ["Sr", 0.3395, 0.74, 0.9442], ["O", 0.5758, 0.0628, 0.7416], ["O", 0.7722, 0.3794, 0.6426], ["O", 0.5426, 0.1972, 0.6984], ["O", 0.6937, 0.8034, 0.5805], ["O", 0.4468, 0.6695, 0.6574], ["O", 0.2549, 0.1008, 0.9287], ["Sr", 0.6829, 0.0681, 0.6963], ["O", 0.3826, 0.5644, 0.7532], ["O", 0.3826, 0.8888, 0.9086], ["Sr", 0.8182, 0.0118, 0.6076], ["O", 0.8821, 0.3302, 0.7062], ["Sr", 0.2922, 0.298, 0.7552], ["Sr", 0.0633, 0.0458, 0.8172], ["Sr", 0.559, 0.6199, 0.8778], ["O", 0.5419, 0.8448, 0.8634], ["O", 0.499, 0.9639, 0.6397], ["O", 0.3979, 0.1534, 0.5798], ["O", 0.1861, 0.1091, 0.8615]]}, "definitions": "The barrier for holes is the channel's valence edge less the insulator's, and that for electrons is the insulator's conduction edge less the channel's. By our own rule, the glass's valence edge passes over one filled level for every 20 anions, which in oxides usually puts it 0.2 to 0.7 eV under the highest, and with nitrogen can put it further. Its conduction edge passes over up to as many empty levels that are spread over fewer than ten atoms.", "run_times": ["r²SCAN and HSE06 on the channel's crystal (4 atoms): 11 s on 16 vCPUs (Intel Xeon).", "melt, quench and vibrations of the glass with PET-MAD, 6 runs (99 atoms): 885 to 2,100 s each on 4 vCPUs (AMD EPYC, Intel Xeon).", "r²SCAN relaxation of the glass in the DFT code, 6 runs (99 atoms): 234 to 1,157 s each on 16 vCPUs (AMD EPYC, Intel Xeon).", "levels of the glass in the DFT code, once with HSE06 and twice with dielectric-dependent PBE0, 6 runs (99 atoms): 271 to 431 s each on 16 vCPUs (AMD EPYC).", "melt and quench of the insulator on the channel with PET-MAD, 10 runs (287 atoms): 974 to 1,603 s each on 16 vCPUs (AMD EPYC, Intel Xeon).", "r²SCAN relaxation of the stack in the DFT code, 10 runs (377 atoms): 623 to 3,344 s each on 16 vCPUs (AMD EPYC, Intel Xeon)."]}